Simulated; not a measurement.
{"formula": "Mn2Pd3In", "space_group": "Cmmm", "property": "Bader charges", "method": {"name": "r²SCAN, with Bader's analysis of the density", "program": "our DFT code", "known_error": "In our tests on over 100 crystals, our DFT code's and VASP's mean charges of an element differed by 0.01 e in the median, and by about 0.3 e at most, in perchlorates, where our DFT code's match a calculation with all the electrons."}, "notes": ["Sites are numbered by element in the order of the structure's list, and are given only where an element's atoms differ by 0.05 e or more.", "A Bader charge is not an oxidation state: in a salt it's usually smaller, and in an alloy it also counts how the atoms share the space.", "Our own script averages the atoms' charges, and gives any maximum of the density on a bond between two like atoms of a non-metal or metalloid to those atoms.", "Electrons between the atoms, as in an electride, count as an atom's unless the density has a maximum there.", "The remaining notes are on the crystal's structure and ground state.", "r²SCAN can give a metal moments that are too large, or that the real one lacks, and can choose the wrong order.", "r²SCAN's large moments on Mn made several metals' volumes over 5% too large in our tests."], "values": {"mean_charges_e": {"Mn": 0.79, "Pd": -0.71, "In": 0.54}, "charges_of_unlike_sites_e": {"Pd1": -0.67, "Pd2": -0.73}, "mean_basin_volumes_Å3": {"Mn": 11.8, "Pd": 18.2, "In": 15.9}}, "structure": {"cell": {"a": 4.109, "b": 12.45, "c": 3.681}, "sites": [["Mn", "4i", 0, 0.3273, 0], ["Pd", "2c", 0.5, 0, 0.5], ["Pd", "4j", 0, 0.1699, 0.5], ["In", "2a", 0, 0, 0]], "relaxed_in": "r²SCAN", "starting_structure": "a calculated one from the Alexandria database"}, "ground_state": {"method": "r²SCAN", "program": "our DFT code", "energy_above_hull_meV_per_atom": 23, "magnetic_order": "antiferromagnetic"}, "run_times": {"this_property": ["Our DFT code, r²SCAN single point with Bader charges (6 atoms, 864 k-points, spin-polarised): 3.2 min on 4 vCPUs (Intel Xeon)."]}}